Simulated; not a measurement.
{"formula": "Ca4Ni3(CN)2C", "space_group": "C2/m", "property": "surface energy and work function", "of": {"face": "(0 1 0)", "termination": "Ca4Ni3C3N2, with Ca4Ni3C3N2 at 1.85 Å beneath it as cut"}, "method": {"name": "r²SCAN on a slab", "program": "dft", "known_error": "In our r²SCAN tests, work functions were 0.2 eV too low on average and up to 0.7 (37 faces of 16 crystals), and five elements' mean surface energies within 21% of measurement; compounds' are untested."}, "notes": ["The slab has no spin, so any moment that Ni would take up at the face is left out.", "The surface stress is rough: in our test on one face of a metal, it went from 0.8 to 1.9 N/m with the mesh and the thickness.", "The cut breaks 8.3 Ca–C (2.57 to 2.98 Å), 8.3 Ca–N (2.57 to 2.61 Å), 4.2 Ni–Ni (2.59 Å) and 2.1 Ni–C (1.85 Å) bonds per nm², besides 4.2 Ca–C (3.04 Å) contacts, for the two new faces together.", "The slab is bare and stoichiometric. A learned potential (PET-OMat) chose its cut and starting positions, from which r²SCAN relaxed it. A reconstruction may have been missed, and no other thickness was tried."], "structure": {"cell": {"a": 11.462, "b": 3.695, "c": 9.014, "beta": 111.34}, "sites": [["Ca", "4i", 0.1058, 0, 0.4092], ["Ca", "4i", 0.2639, 0, 0.8367], ["Ni", "2a", 0, 0, 0], ["Ni", "4i", 0.4517, 0, 0.1711], ["C", "2b", 0, 0.5, 0], ["C", "4i", 0.3865, 0, 0.3191], ["N", "4i", 0.3028, 0, 0.3826]], "relaxed_in": "r²SCAN", "starting_structure": "a calculated one, made by putting other elements into a structure from the Materials Project or the Crystallography Open Database and relaxing it with the learned potential PET-OMat", "slab": {"atoms": 72, "thickness_A": 11.1, "surface_cell": {"a": 9.01, "b": 11.46, "gamma": 111.3}}}, "values": {"surface_energy_J_per_m2": 1.1, "work_function_eV": 3.19, "tensile_surface_stress_averaged_over_directions_N_per_m": 0.3, "outer_atoms_move_out_from_slab_middle_A": {"Ca": {"least": 0.09, "greatest": 0.29}, "Ni": {"least": -0.16, "greatest": -0.01}, "C": -0.09, "N": -0.26}}, "ground_state": {"method": "r²SCAN", "program": "dft", "energy_above_hull_meV_per_atom": 72, "magnetic_order": "none"}, "run_times": {"this_property": ["The learned potential PET-OMat, first guess at the structure, which DFT may not use (12 atoms): 10 s on 4 vCPUs (AMD EPYC).", "The learned potential PET-OMat, screening and relaxations of candidate slabs, 3 runs (at most 112 atoms): from 69 s (1 face) to 9.6 min (13 faces) on 16 vCPUs (AMD EPYC), summing to 13 min.", "r²SCAN relaxation in a fixed cell, 3 runs (cell with vacuum): from 25 s (24 atoms, 40 k-points, 7 steps) to 2.4 min (72 atoms, 16 k-points, 6 steps) on 16 vCPUs, summing to 3.8 min.", "r²SCAN single point, 6 runs: from 20 s (24 atoms, 90 k-points, cell with vacuum) to 2.5 min (72 atoms, 30 k-points, cell with vacuum) on 16 vCPUs, summing to 5.8 min.", "Together these used 6.0 vCPU-hours.", "These runs were for 3 cuts of its faces together."]}}